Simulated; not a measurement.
{"material": "amorphous Zr₆₅Ni₃₅", "nominal_atomic_percent": {"Ni": 35.0, "Zr": 65.0}, "how_its_cells_were_made": "The learned potential PET-MAD-S 1.6 cooled 6 melts of about 100 atoms (starting temperature 1900 to 2100 K) at 15 to 16 K/ps, with its pressure corrected to DFT's, to 45% of their starting temperature, and then to 300 K in a few ps. VASP, in r²SCAN at one k-point, without spin, then relaxed each glass's atoms and volume at 0 K. So fast a quench leaves more disorder than a real glass has, and the composition may really crystallise or unmix.", "cell": "Number 6 of 6. One cell's values scatter about the glass's.", "atoms_in_the_cell": {"Ni": 35, "Zr": 65}, "structure": {"method": "A learned potential's quench, relaxed in r²SCAN by VASP.", "cubic_cell_side_angstrom": 12.277, "positions_angstrom": {"Ni": [[7.55, 9.95, 9.17], [6.08, 11.88, 6.34], [9.18, 4.38, 5.75], [7.04, 3.23, 8.69], [5.25, 0.49, 11.06], [8.86, 5.66, 11.65], [4.89, 2.34, 9.27], [1.76, 1.5, 4.63], [1.0, 4.04, 5.77], [0.79, 7.24, 8.5], [0.43, 4.03, 10.35], [0.99, 10.09, 2.03], [3.23, 10.17, 3.09], [6.41, 0.56, 4.14], [9.09, 8.01, 8.41], [5.66, 4.03, 0.92], [9.56, 11.65, 1.41], [5.04, 8.98, 1.73], [10.81, 3.07, 2.51], [12.0, 8.25, 0.21], [8.46, 5.75, 3.63], [1.73, 5.79, 4.2], [6.88, 4.81, 6.19], [10.46, 9.86, 5.11], [3.38, 9.28, 5.31], [9.81, 9.47, 12.27], [10.8, 7.55, 4.02], [1.26, 0.42, 6.92], [0.3, 6.5, 5.98], [8.24, 0.63, 6.02], [3.09, 10.05, 9.71], [2.21, 1.88, 9.64], [1.82, 4.21, 0.46], [3.49, 4.49, 2.58], [5.5, 7.86, 11.81]], "Zr": [[1.27, 3.33, 2.88], [6.01, 2.32, 6.24], [9.15, 2.53, 7.45], [3.66, 7.37, 9.89], [8.19, 8.51, 3.81], [1.84, 10.09, 7.39], [11.47, 4.63, 0.59], [0.91, 6.72, 2.0], [5.04, 4.83, 8.0], [6.6, 6.92, 1.65], [0.53, 1.89, 11.88], [11.11, 5.05, 7.47], [11.82, 11.22, 0.02], [10.95, 9.66, 2.55], [1.01, 8.47, 4.4], [3.87, 5.98, 0.64], [10.57, 11.97, 6.97], [7.02, 2.36, 11.04], [3.85, 0.12, 8.61], [8.03, 9.91, 6.59], [3.38, 4.01, 10.5], [0.85, 9.06, 10.32], [2.81, 8.97, 0.55], [5.42, 10.19, 10.77], [6.98, 1.35, 1.76], [3.89, 2.22, 0.47], [11.41, 8.62, 7.14], [2.96, 7.22, 6.71], [1.27, 6.25, 11.19], [4.33, 2.02, 3.53], [8.27, 5.48, 8.57], [10.0, 0.67, 10.07], [8.24, 4.21, 1.35], [8.84, 11.63, 3.97], [2.59, 11.8, 11.52], [10.81, 6.93, 10.21], [5.97, 7.16, 5.61], [2.08, 0.17, 2.24], [11.11, 5.09, 4.05], [5.76, 10.2, 4.08], [8.67, 2.6, 4.04], [7.52, 9.9, 1.37], [9.75, 1.82, 0.49], [3.63, 11.95, 5.42], [4.91, 11.69, 1.38], [8.02, 8.06, 11.09], [0.56, 11.3, 4.84], [7.12, 0.18, 8.62], [7.94, 11.63, 11.56], [12.19, 2.27, 8.39], [10.11, 10.07, 9.65], [6.35, 7.68, 8.63], [3.76, 4.61, 5.21], [11.57, 2.24, 5.44], [6.28, 5.37, 11.01], [9.1, 6.91, 5.97], [0.46, 11.92, 9.44], [6.17, 4.58, 3.6], [9.97, 3.75, 10.32], [9.77, 7.09, 1.39], [2.86, 2.42, 6.95], [11.47, 0.72, 2.73], [4.93, 9.8, 7.49], [3.82, 7.38, 3.44], [1.71, 4.95, 8.19]]}}, "density": {"method": "The volume that VASP's r²SCAN gave after the learned potential's quench.", "known_error": "Against 31 measured amorphous metals it was 3% high on average, and its root-mean-square error in a change was 9%.", "g_per_cm3": 7.16}, "resistivity": {"method": "Calculated by the Kubo–Greenwood formula, in r²SCAN without spin, by our plane-wave PAW DFT code, at 500 eV on a shifted 3×3×3 mesh. The formula's delta function is broadened to a half-width of 0.1 eV at 1/e of its height. The conductivity is averaged over the axes. The structure is VASP's relaxed one, with no thermal motion, so the temperature enters only by the Fermi function. Spin–orbit coupling, localisation beyond the cell, and a real sample's impurities, voids and surfaces are left out.", "known_error": "It narrowly missed our bar on 93 measured amorphous metals with under 40% of Mn, Fe and Co. It was about 10% low on average, and the root-mean-square error of the logarithm was 26% (32% among films), against 53% for one constant. By a split made afterwards, the 71 that are based on transition metals give 21% against 28%, with 83% of clearly different pairs in the right order, where our bar is 85%. All ten that measure over 300 µΩ cm came out at 0.4 to 0.7 of that. Only one of the 93 held nitrogen, and none was a boride or phosphide of an early transition metal.", "at_300_k_microohm_cm": 149.0, "at_other_broadenings_microohm_cm": {"0.05 eV": 149.0, "0.2 eV": 149.0, "0.4 eV": 146.0}, "notes_on_the_results": {"cautions": ["Among the checked alloys that were calculated at 100 to 200 µΩ cm, one constant did as well as this method (22%), so a small difference from another such alloy may not be real."]}}, "density_of_states": {"method": "Our sums over the same levels, in r²SCAN without spin, by our plane-wave PAW DFT code, each broadened by exp(−x²/s²) with s = 0.15 eV, and counting both spins.", "known_error": "It wasn't checked against measurements. A measured Sommerfeld coefficient is larger than the bare one, by the electrons' coupling to vibrations and spins.", "at_the_fermi_level_per_ev_and_atom": 1.0}, "run_times": ["r²SCAN ground state and Kubo–Greenwood sums in our DFT code (100 atoms): 391 s on 16 vCPUs (AMD EPYC)."]}